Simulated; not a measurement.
{"film": "amorphous In–Ga–Zn oxide (In:Ga:Zn = 1:3:6)", "defect": "one H in an oxygen vacancy", "method": "Plane-wave PAW DFT in VASP 6.6.1, with the potentials In_d, Ga_d_GW, Zn, O and H, at 450 eV, in a periodic amorphous cell of about 72 metal atoms, made self-consistent at the one k-point (¼, ¼, ¼). Each run begins with a rough one in PBEsol, which in a charged cell gives a BRMIX warning, as it starts from neutral atoms. Every run is a single point at a structure that r²SCAN relaxed in our DFT code, in a cell that a learned potential had quenched. A defect's structure is a minimum from a search about one site. It needn't be the lowest there, nor its charge the stable one. The cell has one defect for about 100 O, and a uniform background cancels any charge. Its O are matched to the perfect film's by the least movement, which also names any vacant site, and a distance from the defect is from the nearest of that site and its H. r²SCAN and LAK are meta-GGAs, and HSE06 is a screened hybrid. A hyperfine coupling, as ESR or ENDOR sees it, is between the cell's one unpaired electron and a nucleus, with the atoms at rest, scalar relativity and no spin–orbit coupling. It has an isotropic (Fermi contact) part and a dipolar one, and its principal values include both. The core's polarisation is included for O, and left out for the metals. The nuclear g-factors are 5.586 for ¹H, −0.758 for ¹⁷O, 1.231 for ¹¹⁵In, 1.344 for ⁶⁹Ga and 0.350 for ⁶⁷Zn, from PySCF's table. An atom's spin is that within its own sphere, so the atoms' spins add up to less than one, and H's small sphere holds only about 37% of a neutral H atom's. The spread is the share of the atoms over which the spin lies, by the participation ratio of their spins' sizes. The pattern's standard deviation is that in field of all the ESR lines together, resolved splittings included, from the couplings of all the cell's In, Ga and H, taken as those isotopes, over all directions, at a g of 2 and in a much greater field. It isn't one line's width, and where one nucleus gives most of it, ESR may see separate lines. In, Ga and Zn count as bonded to O within 2.65, 2.35 and 2.5 Å, and to H within 2.45, 2.2 and 2.25, and H to O within 1.3.", "film's_making": "The film is modelled by 8 cubic, periodic and stoichiometric cells of 154 atoms, with no surface and no hydrogen of their own. A learned potential cooled each from a melt, at 10 K/ps from 1,900 to 700 K, at no pressure. r²SCAN relaxed the cells to zero pressure, though a cube keeps a shear stress of about 1 GPa, and aged them: it put a vacancy (neutral, and +2) or a proton at each O, or a hydride beside each metal atom, relaxed, undid that and relaxed again, and kept any form that was over 0.04 eV lower with no O–O or metal–metal bond. A wider search can still find lower ones. A sputtered or ALD film isn't made so, and its structure may differ.", "known_errors": "Such a form is almost never the stable one, and many sites have none. Of about 2,100, 99% lay over the mean of the two neighbouring charges in HSE06, and a neutral H atom by 1.7 to 3.2 eV. In eight small radicals in r²SCAN, each element's largest principal values were on average within 3% of those of PySCF with all electrons. In another, whose spin lies in a p orbital of O, r²SCAN's isotropic part there was 50% too large, and HSE06's 4%. At a Zn with spin in its d shell, the core's term that is left out can exceed the isotropic coupling. In six defects' cells in r²SCAN, four k-points moved the largest isotropic coupling by at most 3%, though in three the gap closed, so a larger cell, which wasn't tried, might not hold the electron so. LAK's and HSE06's values are at r²SCAN's structure, and would differ at their own. No second code has repeated a film.", "lab_check": "Against the largest principal values at ten nuclei, of interstitial Zn in ZnSe, H in CaF₂, muonium in MgO and the radicals ZnH, GaO and InO, HSE06's median miss was 5%, with eight within 30%, which passes our bars of 15% and three quarters. r²SCAN's was 5%, and LAK's 6%. But the only Ga and In among them, in GaO and InO, were 46 and 68% too small in HSE06, 30 and 44% in r²SCAN, and 10 and 12% in LAK. We found no measured coupling of a vacancy, or in a film.", "series": "Hyperfine couplings: single H atoms in oxygen vacancies in amorphous In–Ga–Zn oxide (In:Ga:Zn = 1:3:6)", "cell": {"name": "cell 3, site 112", "atoms_with_no_defect": "In7 Ga21 Zn42 O84", "side_Å": 12.53, "film's_density_g/cm³": 5.44}, "charge": "0", "hydrogen_is": "H on metal", "metals_about_the_vacant_site_in_the_perfect_film": "GaZn3", "atoms_within_4_Å_of_the_defect_or_described_below,_by_their_numbers_in_this_cell,_xyz_in_Å": "the vacant site: 1.11 2.88 2.60; H 153: 0.00 0.00 0.00; Zn 66: 1.98 1.65 2.99; Ga 17: -1.08 -0.14 -1.16; Zn 68: -0.40 2.62 1.88; Zn 42: 0.39 -0.37 1.64; Zn 31: 1.82 4.24 3.45; O 120: 1.06 1.57 1.30; Zn 54: 1.24 1.77 -0.67; O 104: -0.57 1.62 -1.78; O 83: -0.57 -1.89 -1.57; O 118: 1.59 -1.79 1.19; O 149: -1.50 -0.79 2.13; O 95: -2.83 -0.03 -0.66; O 87: 0.91 0.07 3.60; O 141: -1.71 1.88 3.00; Zn 34: 0.91 -2.87 -0.17; O 109: 2.71 0.58 -1.24; O 77: 3.67 1.58 3.80; O 102: 3.40 5.04 2.77; O 86: -1.18 3.79 0.63; O 140: 0.93 5.40 4.64; O 79: 3.48 2.99 0.18; Zn 29: -2.87 0.62 1.88; Zn 62: -1.78 3.05 -1.13; Zn 55: -2.13 -2.58 1.66; Zn 33: 4.43 4.09 1.39; O 122: 0.87 6.22 0.78; In 1: -1.11 0.14 4.12; Zn 30: 0.07 4.99 -0.46; O 100: -0.71 -3.81 0.74; Zn 50: 0.64 -2.53 -3.02; Ga 9: -0.86 5.82 4.45; Zn 64: -1.61 -3.53 -0.95; In 3: 4.40 -5.87 3.97", "electrons": "one more than O²⁻, OH⁻, H⁻ and H₂ need", "spin's_spread": {"r²SCAN": 0.047, "LAK": 0.046, "HSE06": 0.041}, "atom_with_the_most_spin_in_its_sphere": {"r²SCAN": "Zn 31", "LAK": "Zn 31", "HSE06": "Zn 31"}, "nuclei,_which_are_any_H_and_the_atoms_with_the_most_spin_or_contact_density": [{"nucleus": "¹H of atom 153", "neighbours_(and_how_many_O_each_metal_has)": "Ga at 1.59 Å (3 O), Zn at 1.72 Å (4 O); nearest O at 2.29 and 2.48 Å", "spin_in_s,_p_and_d": {"r²SCAN": "0.004 0.000 0.000", "LAK": "0.004 0.000 0.000", "HSE06": "0.003 0.000 0.000"}, "isotropic_coupling_MHz": {"r²SCAN": 17.7, "LAK": 13.9, "HSE06": 13.2}, "principal_values_MHz": {"r²SCAN": [16.2, 16.4, 20.3], "LAK": [12.4, 12.7, 16.5], "HSE06": [11.8, 12.0, 15.9]}}, {"nucleus": "⁶⁷Zn of atom 31", "neighbours": "O at 1.89 and 1.90 Å; nearest metal Zn at 2.63 Å", "from_the_defect_Å": 1.75, "in_the_perfect_film": "O at 1.83, 1.89 and 1.90 Å; nearest metal Zn at 2.96 Å", "moved_from_there_Å": 0.33, "spin_in_s,_p_and_d": {"r²SCAN": "0.099 0.071 0.004", "LAK": "0.104 0.076 0.001", "HSE06": "0.107 0.073 0.005"}, "isotropic_coupling_MHz": {"r²SCAN": 451, "LAK": 456, "HSE06": 474}, "principal_values_MHz": {"r²SCAN": [439, 443, 471], "LAK": [444, 447, 477], "HSE06": [461, 465, 496]}}, {"nucleus": "¹⁷O of atom 120", "neighbours_(and_how_many_O_each_metal_has)": "Zn at 1.90 Å (3 O), Zn at 1.93 Å (3 O), Zn at 1.99 Å (4 O), Zn at 2.08 Å (4 O); H at 2.29 Å", "from_the_defect_Å": 1.85, "in_the_perfect_film": "Ga at 1.93 Å (4 O), Zn at 1.96 Å (4 O), Zn at 1.99 Å (4 O), Zn at 2.05 Å (4 O)", "moved_from_there_Å": 1.55, "spin_in_s,_p_and_d": {"r²SCAN": "0.005 0.105 0.000", "LAK": "0.005 0.104 0.000", "HSE06": "0.006 0.101 0.000"}, "isotropic_coupling_MHz": {"r²SCAN": -43.9, "LAK": -48.2, "HSE06": -43.6}, "principal_values_MHz": {"r²SCAN": [-23.5, -23.7, -84.6], "LAK": [-29.3, -29.7, -85.6], "HSE06": [-23.6, -23.9, -83.2]}}, {"nucleus": "⁶⁷Zn of atom 66", "neighbours": "O at 1.88, 1.93 and 2.00 Å; nearest metal Zn at 2.63 Å", "from_the_defect_Å": 1.56, "in_the_perfect_film": "O at 1.84, 1.87 and 1.92 Å; nearest metal Zn at 2.88 Å", "moved_from_there_Å": 0.5, "spin_in_s,_p_and_d": {"r²SCAN": "0.012 0.034 0.030", "LAK": "0.011 0.035 0.028", "HSE06": "0.016 0.037 0.026"}, "isotropic_coupling_MHz": {"r²SCAN": 52.4, "LAK": 44.9, "HSE06": 65.2}, "principal_values_MHz": {"r²SCAN": [39.4, 48.9, 68.9], "LAK": [31.8, 40.6, 62.2], "HSE06": [52.6, 60.6, 82.3]}}, {"nucleus": "¹⁷O of atom 140", "neighbours_(and_how_many_O_each_metal_has)": "Ga at 1.85 Å (4 O), Zn at 1.89 Å (2 O), Zn at 1.90 Å (4 O)", "from_the_defect_Å": 3.25, "in_the_perfect_film": "Ga at 1.84 Å (4 O), Zn at 1.88 Å (4 O), Zn at 1.89 Å (3 O)", "moved_from_there_Å": 0.1, "spin_in_s,_p_and_d": {"r²SCAN": "0.006 0.042 0.000", "LAK": "0.006 0.049 0.000", "HSE06": "0.006 0.040 0.000"}, "isotropic_coupling_MHz": {"r²SCAN": -50.7, "LAK": -52.7, "HSE06": -50.0}, "principal_values_MHz": {"r²SCAN": [-41.7, -42.3, -68.2], "LAK": [-43.4, -43.7, -70.9], "HSE06": [-41.2, -42.0, -66.8]}}, {"nucleus": "⁶⁷Zn of atom 68", "neighbours": "O at 1.88, 1.88 and 1.90 Å; nearest metal Zn at 2.80 Å", "from_the_defect_Å": 1.69, "in_the_perfect_film": "O at 1.89, 1.91, 1.93 and 2.05 Å; nearest metal Zn at 3.02 Å", "moved_from_there_Å": 0.35, "spin_in_s,_p_and_d": {"r²SCAN": "-0.003 0.006 0.015", "LAK": "-0.005 0.005 0.016", "HSE06": "-0.001 0.008 0.012"}, "isotropic_coupling_MHz": {"r²SCAN": -12.4, "LAK": -20.1, "HSE06": -8.2}, "principal_values_MHz": {"r²SCAN": [-5.9, -14.3, -17.1], "LAK": [-13.1, -22.3, -24.8], "HSE06": [-1.7, -10.4, -12.6]}}, {"nucleus": "¹¹⁵In of atom 3", "neighbours": "O at 2.06, 2.14, 2.16, 2.18 and 2.25 Å; nearest metal Zn at 3.04 Å", "from_the_defect_Å": 5.19, "in_the_perfect_film": "O at 2.07, 2.14, 2.14, 2.18 and 2.22 Å; nearest metal Zn at 3.04 Å", "moved_from_there_Å": 0.02, "spin_in_s,_p_and_d": {"r²SCAN": "0.002 0.001 0.001", "LAK": "0.001 0.001 0.001", "HSE06": "0.001 0.001 0.001"}, "isotropic_coupling_MHz": {"r²SCAN": 50.7, "LAK": 37.6, "HSE06": 36.8}, "principal_values_MHz": {"r²SCAN": [48.6, 49.3, 54.4], "LAK": [35.4, 36.0, 41.4], "HSE06": [34.8, 35.2, 40.5]}}], "ESR_pattern's_standard_deviation_mT": {"whole": {"r²SCAN": 5.8, "LAK": 4.5, "HSE06": 4.3}, "without_the_nucleus_that_adds_most": {"r²SCAN": 2.6, "LAK": 2.4, "HSE06": 2.1}}, "run_times": ["r²SCAN single point with spin, and hyperfine couplings, in VASP (154 atoms): 1,587 s on 16 vCPUs (Intel Xeon).", "LAK single point with spin, and hyperfine couplings, in VASP (154 atoms): 2,018 s on 16 vCPUs (Intel Xeon).", "HSE06 single point with spin, and hyperfine couplings, in VASP (154 atoms): 4,236 s on 32 vCPUs (AMD EPYC)."]}